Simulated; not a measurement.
{"formula": "TlCuThSe3", "space_group": "Cmcm", "property": "point defect", "of": {"defect": "Pb on Tl's site"}, "method": {"name": "r²SCAN+rVV10 supercell at one k-point, searched from several starting structures in PBEsol, corrected for its size, and set against HSE06's band edges", "program": "VASP 6.6.1, with our DFT code for the band edges and the permittivity, and pydefect 0.10.1 for the correction"}, "notes": ["Charges from +1 to −1 were calculated, in a supercell of 48 atoms whose images lie 9.5 Å apart. There, at one mean-value k-point, away from Γ, VASP relaxed twelve defect structures with PBEsol, and then, with r²SCAN+rVV10, the best at each charge that the defect held. A relaxation stops, often at its first step in the second functional, once it is predicted to gain under 4 meV more in the first or 8 meV in the second, and that gain is counted. One that runs out of steps may have up to 50 meV left. The size correction (after Kumagai and Oba) uses a static permittivity of 15 to 21 by axis.", "Only the nearest neighbours are listed, so longer bonds may be left out.", "The remaining notes are on the crystal's structure and ground state.", "r²SCAN+rVV10 puts Cu's and Ag's filled d levels too high, so such a compound's gap is typically 0.6 to 1.1 eV too narrow, and can close."], "caution": "Some of these results are doubtful; see the notes after them.", "structure": {"cell": {"a": 4.173, "b": 14.232, "c": 10.887}, "sites": [["Tl", "4c", 0, 0.2518, 0.25], ["Cu", "4c", 0, 0.5343, 0.25], ["Th", "4a", 0, 0, 0], ["Se", "4c", 0, 0.9328, 0.25], ["Se", "8f", 0, 0.367, 0.5664]], "relaxed_in": "r²SCAN+rVV10", "starting_structure": "a measured one from the Crystallography Open Database"}, "values": {"host_band_gap_eV": 2.26, "stable_charges": null, "transition_levels": [{"charges": "+1/0", "above_valence_band_eV": null, "below_conduction_band_eV": null}, {"charges": "0/-1", "above_valence_band_eV": null, "below_conduction_band_eV": null}], "formation_energy_with_fermi_level_at_valence_band_top_eV": {"+1": -0.41, "0": null, "-1": 3.33}, "formation_energy_with_fermi_level_in_mid_gap_eV": null, "growth_for_these_energies": {"favours_the_defect": "most", "chemical_potentials_from_elements_at_0_K_eV": {"Pb": -0.52, "Tl": -0.39}, "in_equilibrium_with": ["elemental Cu", "solid PbSe from the Materials Project", "solid ThSe₂ from the Materials Project"]}, "unpaired_electrons": {"+1": 0, "0": 1, "-1": 0}}, "ground_state": {"method": "r²SCAN+rVV10", "program": "our DFT code", "energy_above_hull_meV_per_atom": 0, "magnetic_order": "none"}, "notes_on_the_results": {"notes": ["Aligned by the mean electrostatic potential, HSE06's valence-band top lies 0.33 eV below r²SCAN+rVV10's, and its conduction-band bottom 0.05 eV above r²SCAN+rVV10's, whose gap is 1.88 eV with the supercell's settings. These values leave out spin–orbit coupling, which narrows the ground state's gap by 0.02 eV. Unless it is said below, a deep level stays put while those edges move, so its depth changes by that edge's shift.", "The charges' crossing (+1/−1) lies 1.87 eV above the valence-band top.", "At a charge of +1, it has 5 Se at 2.99 to 3.21 Å and 1 Cu at 3.85 Å, where Tl had 8 Se at 3.32 to 3.82 Å and 3 Cu at 3.73 to 4.02 Å (of which 2 Cu are now 3.95 to 4.03 Å away and 3 Se are now 3.88 to 4.49 Å away), and lies 0.8 Å off the site. At a charge of −1, it has 2 Cu at 3.03 to 3.21 Å, 4 Se at 3.07 to 3.11 Å and 2 Th at 3.75 to 3.82 Å, where Tl had 8 Se at 3.32 to 3.82 Å and 3 Cu at 3.73 to 4.02 Å (of which 1 Cu is now 4.72 Å away and 4 Se are now 3.86 to 4.21 Å away), and lies 0.7 Å off the site. At a charge of 0 the defect has the localised electron. 29% of its orbital is on one Pb, with 17% in all on two Th and 7% on one Cu nearby. The Pb's 5 bonds to Se, of 2.99 to 3.21 Å, lengthen by between 0.09 and 1.26 Å. The Pb moves 1.29 Å relative to those neighbours.", "The following capture's numbers are only for information, and aren't settled, since the energy of one of its two charges isn't. At a charge of 0 the defect can capture a hole from the valence-band top, which frees 1.65 eV. The atoms then move, by 18.6 amu^½ Å in mass-weighted distance, and give 0.48 eV to phonons, so the emission peaks at 1.17 eV. Of that relaxation, 0.14 eV is the correction for the cell's size, mostly for the ions' polarisation beyond it. The motion and its forces are only those within the cell. By the forces that set off that motion, the phonons' mean energy is 13 meV, and so the Huang–Rhys factor is 36. That makes the band 0.19 eV wide at half its height in the cold, and 0.38 eV at 300 K. The two states' parabolas cross 0.71 eV up, which is the classical barrier to capture without light. Any error in HSE06's gap passes into these energies.", "Spin–orbit coupling is left out, and could move a level in the 6p shell of Pb by half an eV or more, though hardly one in its 6s shell. Much of the conduction-band bottom lies on Th, whose 5f levels r²SCAN+rVV10 misplaces, so the defect's levels are less sure than usual.", "At a charge of 0 the electron is loosely trapped. In our tests such ones came out up to 1.1 eV deeper than in HSE06, so that charge's energy and levels aren't settled. That charge may be the lowest in mid-gap, so the energy there isn't settled.", "These numbers aren't settled, and are only for information. The charges that came out stable are +1, 0 and −1. With the Fermi level at the valence-band top, the formation energy came out at 1.24 eV at a charge of 0. A localised carrier's energy is from an orbital of the distorted cell without it, and moves with its band edge from r²SCAN to HSE06. Counted from the valence-band top, the runs put the level (+1/0) at 1.65 eV and the level (0/−1) at 2.09 eV. In mid-gap the formation energy came out at 0.72 eV.", "With the Fermi level less than 0.41 eV above the valence-band top its energy is below zero, so it would form until it had pushed the Fermi level back."], "on_the_method": {"known_error": "Twenty donors' levels were 0.15 eV from measured ones on average, but the seven deeper than 0.1 eV were 0.4 off and the worst 1.4; formation energies were 0.5 eV off for Schottky and Frenkel pairs, nearly all in halides, and a like calculation of neutral oxygen vacancies was 0.8 eV off."}}, "run_times": {"this_property": ["Our DFT code, r²SCAN single point, 2 runs (12 atoms): 15 s (48 k-points) and 26 s (144 k-points) on 4 vCPUs (AMD EPYC).", "Our DFT code, r²SCAN single point with band energies (12 atoms, 48 k-points, bands at 52 k-points): 11 s on 16 vCPUs (AMD EPYC).", "Our DFT code, r²SCAN single point with band energies (12 atoms, 48 k-points, bands at 16 k-points): 23 s on 4 vCPUs (AMD EPYC).", "Our DFT code, HSE06 single point with band energies (12 atoms, 48 k-points, bands at 2 k-points): 3.6 min on 16 vCPUs (Intel Xeon).", "Our DFT code, r²SCAN single point with band energies (12 atoms, 81 k-points, bands at 4 k-points): 17 s on 4 vCPUs (Intel Xeon).", "Our DFT code, r²SCAN DFPT Γ-point phonons, permittivity and Born charges with their ground state (12 atoms, 81 k-points, further k-points of its own for the field's response): 50 s on 16 vCPUs (AMD EPYC).", "pydefect, finite-size charge corrections, 17 runs: 1 to 5 s each on 4 vCPUs, summing to 33 s.", "Its runs, timed or not, include those on the perfect crystal, and any on an element, but not those behind its hull of competing phases."]}}